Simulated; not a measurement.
{"formula": "HgO", "space_group": "P3_221", "property": "Pockels effect", "method": {"name": "r²SCAN perturbation theory for χ⁽²⁾, the Raman tensors and the Born charges, and r²SCAN+rVV10 finite displacements for the vibrations at Γ, in a clamped cell at 0 K and at low optical frequency", "program": "The DFT code, with our own scripts for combining those by Veithen, Gonze and Ghosez's formula", "known_error": "In our tests on ten bulk crystals with gaps over 1.5 eV in r²SCAN, a main entry was typically 16% from the measured one and 0.6 to 1.3 times it, but three or four times off against films of AlN and GaN, and other entries were rougher."}, "notes": ["r is in Voigt's notation, with x along a and z along c. Symmetry gives the entries that aren't listed, and all change sign in the inverted crystal.", "Each largest value is over all polarisations of the light and directions of the field. The field's sense, which isn't given, is the one that makes r positive, and its parts' signs follow that.", "A field E changes the refractive index n by −n³rE/2.", "A direction in square brackets is a lattice vector's.", "The tests that give the known error had no compound of Hg.", "The values leave out spin–orbit coupling.", "The remaining notes are on the crystal's structure and ground state.", "The gap in r²SCAN+rVV10 is typically 20 to 30% too narrow, by our tests."], "structure": {"cell": {"a": 3.567, "c": 8.732}, "sites": [["Hg", "3a", 0.2426, 0, "2/3"], ["O", "3b", 0.537, 0, "1/6"]], "relaxed_in": "r²SCAN+rVV10", "starting_structure": "a calculated one from the Materials Project"}, "values": {"largest_r_pm_per_V": 3.46, "largest_n3r_pm_per_V": 43.3, "largest_n3r_over_the_permittivity_along_the_field_pm_per_V": 4.23, "of_the_largest_r": {"light_polarised": "at θ = 76° from z and φ = −30° from x", "field": "along [110]", "electrons_part_pm_per_V": 1.79, "ions_part_pm_per_V": 1.67, "clamped_permittivity_along_the_field": 10.2, "vibrations_that_give_most": [{"frequency_cm-1": 170, "part_pm_per_V": 1.67, "kinetic_energy": "82% on O and 18% on Hg"}, {"frequency_cm-1": 444, "part_pm_per_V": -0.33, "kinetic_energy": "91% on O"}]}, "r_pm_per_V": {"r11": 3.23, "r41": -0.89}, "electrons_parts_pm_per_V": {"r11": 1.91, "r41": 0.0}, "ions_parts_pm_per_V": {"r11": 1.32, "r41": -0.89}, "refractive_indices_for_light_polarised": {"across c": 2.302, "along c": 2.559}}, "measured": ["Measured on HgO (Pnma): refractive index 2.5 (293 K).", "Measured on HgO (montroydite, Pnma): refractive index 2.5 (at 589 nm).", "Measured on HgO (yellow, Pnma): refractive index 2.37."], "ground_state": {"method": "r²SCAN+rVV10", "program": "dft", "energy_above_hull_meV_per_atom": 0, "magnetic_order": "none"}, "notes_on_the_results": {"notes": ["The electrons' response keeps r²SCAN's own gap, which is about 1.6 eV on its k-mesh, though a mesh can miss the band edges. The cell is clamped, as above its acoustic resonances, so the part that a piezoelectric strain adds is left out.", "The product n³r is largest for about the same light and field as r.", "The ratio of n³r to the clamped permittivity along the field is largest for about the same light and field as r."]}, "run_times": {"this_property": ["r²SCAN DFPT Raman tensors and χ⁽²⁾ with their ground state (6 atoms, 147 k-points, 400-point k-mesh for the field's response in a reduced basis): 5.9 min on 16 vCPUs (AMD EPYC).", "r²SCAN+rVV10 finite-difference Γ-point phonons with their ground state (6 atoms, 144 k-points): 1.8 min on 16 vCPUs (Intel Xeon).", "r²SCAN DFPT permittivity and Born charges with their ground state (6 atoms, 144 k-points, 192-point k-mesh for the field's response in a reduced basis): 71 s on 4 vCPUs (AMD EPYC).", "Together these used 2.1 vCPU-hours."]}}